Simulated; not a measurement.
{"series": "A molecule breaks one of a surface atom's bonds (the etchant: H₂O; the surface: Si₀.₅Ge₀.₅(100)-(2×1), with one H on each dimer atom; the site: 5; the bond: to *Si (a back bond); the atom's end groups: (OH)₂; the atom's bonds to the solid: 2; the earlier steps: 1 × H₂O)", "what_changes": "the proton's relay", "about": "These values are gathered from the members' own records, and the series may have further members that aren't given here. A pair of members is compared in the methods that have both. The methods disagree on it if two put it in opposite orders, each by more than any stated margin, and it's otherwise too close to tell if one is within that margin. Signs are counted likewise. A percentage is null where the mean size is within the margin. Agreement between methods doesn't show that they're right.", "quantities": [{"quantity": "the barrier from the lowest earlier minimum on the surface to the saddle, in eV", "methods_and_checks": ["Plane-wave PAW DFT on slabs in VASP 6.6.1, with no zero-point terms. A learned potential proposed the structures, r²SCAN+rVV10 converged them, and any other method is a single point on those. Where 17 saddles from the same search were set against experiments, mostly for small molecules on silicon and metals, r²SCAN+rVV10's energy from the gas was off by 0.38 eV on average (70% of their mean size), and too low in 16. Against seven measured activation energies of eliminations from silanes, halodisilanes and germanes in the gas, r²SCAN+rVV10 with zero-point terms was off by 0.18 eV on average (8%), and missed our mark on the changes between like reactions (0.28 eV off, or about 100% of their mean size). On those molecules ωB97M-V (7%) and CCSD(T) (5%) met our marks. The highest step of one atom's removal didn't predict the measured activation energies of eight whole etches of Si and SiO₂, and missed our mark. Three of those, all by halogens or their atoms, had a stage for which no path to a stable product was found, and the other five were off by 0.8 eV on average (about 80%). These checks, and any counts of repeated searches, are from calculations in our DFT code, another code. The quickest 26 of 28 steps that were searched afresh in both codes had the same sort of outcome, though in one a search found only a part of the path. Their r²SCAN+rVV10 barriers and other energies differed by a mean 0.018 eV (under 2%), and by at most 0.05 eV but for two reaction energies (0.13 and 0.28 eV), whose searches probably found different products. The other 2 weren't compared. RPBE has no dispersion term, so can put a state that dispersion binds, as it does a large adsorbed molecule, far too high. The methods' agreement is therefore also counted without it. A value “on a cluster” is a hybrid's on the slab, corrected to the named method on a cluster that is cut from it, and so isn't independent of that hybrid's."], "members": [{"member": "H₂O", "note": "Its own record lists a doubt.", "r²SCAN+rVV10": 2.2, "HSE06-D3(BJ)": 2.38, "rev-vdW-DF2": 2.19, "RPBE": 2.45, "ωB97M-V on a cluster": 2.44}, {"member": "none", "note": "Its own record lists a doubt.", "r²SCAN+rVV10": 1.73, "CCSD(T) on a cluster": 1.92, "HSE06-D3(BJ)": 1.72, "rev-vdW-DF2": 1.63, "RPBE": 1.67, "ωB97M-V on a cluster": 1.77}], "agreement": {"margin": 0.03, "all methods but RPBE and ωB97M-V on a cluster and CCSD(T) on a cluster": {"on_each_member's_sign": {"agree": 2, "disagree": 0}, "on_each_pair's_order": {"agree": 1, "disagree": 0}}, "all methods": {"on_each_member's_sign": {"agree": 2, "disagree": 0}, "on_each_pair's_order": {"agree": 1, "disagree": 0}}, "HSE06-D3(BJ) against r²SCAN+rVV10": {"on_each_member's_sign": {"agree": 2, "disagree": 0}, "on_each_pair's_order": {"agree": 1, "disagree": 0}, "mean_difference": 0.085, "mean_absolute_difference_as_percent_of_the_mean_size": 4.8, "mean_absolute_difference_in_changes_between_members_as_percent_of_their_mean_size": 40.4}, "rev-vdW-DF2 against r²SCAN+rVV10": {"on_each_member's_sign": {"agree": 2, "disagree": 0}, "on_each_pair's_order": {"agree": 1, "disagree": 0}, "mean_difference": -0.055, "mean_absolute_difference_as_percent_of_the_mean_size": 2.8, "mean_absolute_difference_in_changes_between_members_as_percent_of_their_mean_size": 19.1}, "RPBE against r²SCAN+rVV10": {"on_each_member's_sign": {"agree": 2, "disagree": 0}, "on_each_pair's_order": {"agree": 1, "disagree": 0}, "mean_difference": 0.095, "mean_absolute_difference_as_percent_of_the_mean_size": 7.9, "mean_absolute_difference_in_changes_between_members_as_percent_of_their_mean_size": 66.0}, "ωB97M-V on a cluster against r²SCAN+rVV10": {"on_each_member's_sign": {"agree": 2, "disagree": 0}, "on_each_pair's_order": {"agree": 1, "disagree": 0}, "mean_difference": 0.14, "mean_absolute_difference_as_percent_of_the_mean_size": 7.1, "mean_absolute_difference_in_changes_between_members_as_percent_of_their_mean_size": 42.6}}}, {"quantity": "the largest rise on the whole way from the reactants to the products, any desorption included, in eV", "methods_and_checks": ["Plane-wave PAW DFT on slabs in VASP 6.6.1, with no zero-point terms. A learned potential proposed the structures, r²SCAN+rVV10 converged them, and any other method is a single point on those. Where 17 saddles from the same search were set against experiments, mostly for small molecules on silicon and metals, r²SCAN+rVV10's energy from the gas was off by 0.38 eV on average (70% of their mean size), and too low in 16. Against seven measured activation energies of eliminations from silanes, halodisilanes and germanes in the gas, r²SCAN+rVV10 with zero-point terms was off by 0.18 eV on average (8%), and missed our mark on the changes between like reactions (0.28 eV off, or about 100% of their mean size). On those molecules ωB97M-V (7%) and CCSD(T) (5%) met our marks. The highest step of one atom's removal didn't predict the measured activation energies of eight whole etches of Si and SiO₂, and missed our mark. Three of those, all by halogens or their atoms, had a stage for which no path to a stable product was found, and the other five were off by 0.8 eV on average (about 80%). These checks, and any counts of repeated searches, are from calculations in our DFT code, another code. The quickest 26 of 28 steps that were searched afresh in both codes had the same sort of outcome, though in one a search found only a part of the path. Their r²SCAN+rVV10 barriers and other energies differed by a mean 0.018 eV (under 2%), and by at most 0.05 eV but for two reaction energies (0.13 and 0.28 eV), whose searches probably found different products. The other 2 weren't compared. RPBE has no dispersion term, so can put a state that dispersion binds, as it does a large adsorbed molecule, far too high. The methods' agreement is therefore also counted without it. A value “on a cluster” is a hybrid's on the slab, corrected to the named method on a cluster that is cut from it, and so isn't independent of that hybrid's."], "members": [{"member": "H₂O", "note": "Its own record lists a doubt.", "r²SCAN+rVV10": 2.2, "HSE06-D3(BJ)": 2.38, "rev-vdW-DF2": 2.19, "RPBE": 2.45, "ωB97M-V on a cluster": 2.44}, {"member": "none", "note": "Its own record lists a doubt.", "r²SCAN+rVV10": 1.73, "CCSD(T) on a cluster": 1.92, "HSE06-D3(BJ)": 1.72, "rev-vdW-DF2": 1.63, "RPBE": 1.67, "ωB97M-V on a cluster": 1.77}], "agreement": {"margin": 0.03, "all methods but RPBE and ωB97M-V on a cluster and CCSD(T) on a cluster": {"on_each_member's_sign": {"agree": 2, "disagree": 0}, "on_each_pair's_order": {"agree": 1, "disagree": 0}}, "all methods": {"on_each_member's_sign": {"agree": 2, "disagree": 0}, "on_each_pair's_order": {"agree": 1, "disagree": 0}}, "HSE06-D3(BJ) against r²SCAN+rVV10": {"on_each_member's_sign": {"agree": 2, "disagree": 0}, "on_each_pair's_order": {"agree": 1, "disagree": 0}, "mean_difference": 0.085, "mean_absolute_difference_as_percent_of_the_mean_size": 4.8, "mean_absolute_difference_in_changes_between_members_as_percent_of_their_mean_size": 40.4}, "rev-vdW-DF2 against r²SCAN+rVV10": {"on_each_member's_sign": {"agree": 2, "disagree": 0}, "on_each_pair's_order": {"agree": 1, "disagree": 0}, "mean_difference": -0.055, "mean_absolute_difference_as_percent_of_the_mean_size": 2.8, "mean_absolute_difference_in_changes_between_members_as_percent_of_their_mean_size": 19.1}, "RPBE against r²SCAN+rVV10": {"on_each_member's_sign": {"agree": 2, "disagree": 0}, "on_each_pair's_order": {"agree": 1, "disagree": 0}, "mean_difference": 0.095, "mean_absolute_difference_as_percent_of_the_mean_size": 7.9, "mean_absolute_difference_in_changes_between_members_as_percent_of_their_mean_size": 66.0}, "ωB97M-V on a cluster against r²SCAN+rVV10": {"on_each_member's_sign": {"agree": 2, "disagree": 0}, "on_each_pair's_order": {"agree": 1, "disagree": 0}, "mean_difference": 0.14, "mean_absolute_difference_as_percent_of_the_mean_size": 7.1, "mean_absolute_difference_in_changes_between_members_as_percent_of_their_mean_size": 42.6}}}, {"quantity": "the saddle's energy from the gas, in eV"}, {"quantity": "the adsorption energy, in eV", "methods_and_checks": ["Plane-wave PAW DFT on slabs in VASP 6.6.1, with no zero-point terms. A learned potential proposed the structures, r²SCAN+rVV10 converged them, and any other method is a single point on those. Where 17 saddles from the same search were set against experiments, mostly for small molecules on silicon and metals, r²SCAN+rVV10's energy from the gas was off by 0.38 eV on average (70% of their mean size), and too low in 16. Against seven measured activation energies of eliminations from silanes, halodisilanes and germanes in the gas, r²SCAN+rVV10 with zero-point terms was off by 0.18 eV on average (8%), and missed our mark on the changes between like reactions (0.28 eV off, or about 100% of their mean size). On those molecules ωB97M-V (7%) and CCSD(T) (5%) met our marks. The highest step of one atom's removal didn't predict the measured activation energies of eight whole etches of Si and SiO₂, and missed our mark. Three of those, all by halogens or their atoms, had a stage for which no path to a stable product was found, and the other five were off by 0.8 eV on average (about 80%). These checks, and any counts of repeated searches, are from calculations in our DFT code, another code. The quickest 26 of 28 steps that were searched afresh in both codes had the same sort of outcome, though in one a search found only a part of the path. Their r²SCAN+rVV10 barriers and other energies differed by a mean 0.018 eV (under 2%), and by at most 0.05 eV but for two reaction energies (0.13 and 0.28 eV), whose searches probably found different products. The other 2 weren't compared. RPBE has no dispersion term, so can put a state that dispersion binds, as it does a large adsorbed molecule, far too high. The methods' agreement is therefore also counted without it. A value “on a cluster” is a hybrid's on the slab, corrected to the named method on a cluster that is cut from it, and so isn't independent of that hybrid's."], "members": [{"member": "H₂O", "note": "Its own record lists a doubt.", "r²SCAN+rVV10": -1.07, "HSE06-D3(BJ)": -1.01, "rev-vdW-DF2": -1.01, "RPBE": -0.45, "ωB97M-V on a cluster": -0.94}, {"member": "none", "note": "Its own record lists a doubt.", "r²SCAN+rVV10": -0.52, "CCSD(T) on a cluster": -0.44, "HSE06-D3(BJ)": -0.47, "rev-vdW-DF2": -0.48, "RPBE": -0.19, "ωB97M-V on a cluster": -0.45}], "agreement": {"margin": 0.03, "all methods but RPBE and ωB97M-V on a cluster and CCSD(T) on a cluster": {"on_each_member's_sign": {"agree": 2, "disagree": 0}, "on_each_pair's_order": {"agree": 1, "disagree": 0}}, "all methods": {"on_each_member's_sign": {"agree": 2, "disagree": 0}, "on_each_pair's_order": {"agree": 1, "disagree": 0}}, "HSE06-D3(BJ) against r²SCAN+rVV10": {"on_each_member's_sign": {"agree": 2, "disagree": 0}, "on_each_pair's_order": {"agree": 1, "disagree": 0}, "mean_difference": 0.055, "mean_absolute_difference_as_percent_of_the_mean_size": 6.9, "mean_absolute_difference_in_changes_between_members_as_percent_of_their_mean_size": 1.8}, "rev-vdW-DF2 against r²SCAN+rVV10": {"on_each_member's_sign": {"agree": 2, "disagree": 0}, "on_each_pair's_order": {"agree": 1, "disagree": 0}, "mean_difference": 0.05, "mean_absolute_difference_as_percent_of_the_mean_size": 6.3, "mean_absolute_difference_in_changes_between_members_as_percent_of_their_mean_size": 3.6}, "RPBE against r²SCAN+rVV10": {"on_each_member's_sign": {"agree": 2, "disagree": 0}, "on_each_pair's_order": {"agree": 1, "disagree": 0}, "mean_difference": 0.475, "mean_absolute_difference_as_percent_of_the_mean_size": 59.7, "mean_absolute_difference_in_changes_between_members_as_percent_of_their_mean_size": 52.7}, "ωB97M-V on a cluster against r²SCAN+rVV10": {"on_each_member's_sign": {"agree": 2, "disagree": 0}, "on_each_pair's_order": {"agree": 1, "disagree": 0}, "mean_difference": 0.1, "mean_absolute_difference_as_percent_of_the_mean_size": 12.6, "mean_absolute_difference_in_changes_between_members_as_percent_of_their_mean_size": 10.9}}}, {"quantity": "the reaction energy, in eV", "methods_and_checks": ["Plane-wave PAW DFT on slabs in VASP 6.6.1, with no zero-point terms. A learned potential proposed the structures, r²SCAN+rVV10 converged them, and any other method is a single point on those. Where 17 saddles from the same search were set against experiments, mostly for small molecules on silicon and metals, r²SCAN+rVV10's energy from the gas was off by 0.38 eV on average (70% of their mean size), and too low in 16. Against seven measured activation energies of eliminations from silanes, halodisilanes and germanes in the gas, r²SCAN+rVV10 with zero-point terms was off by 0.18 eV on average (8%), and missed our mark on the changes between like reactions (0.28 eV off, or about 100% of their mean size). On those molecules ωB97M-V (7%) and CCSD(T) (5%) met our marks. The highest step of one atom's removal didn't predict the measured activation energies of eight whole etches of Si and SiO₂, and missed our mark. Three of those, all by halogens or their atoms, had a stage for which no path to a stable product was found, and the other five were off by 0.8 eV on average (about 80%). These checks, and any counts of repeated searches, are from calculations in our DFT code, another code. The quickest 26 of 28 steps that were searched afresh in both codes had the same sort of outcome, though in one a search found only a part of the path. Their r²SCAN+rVV10 barriers and other energies differed by a mean 0.018 eV (under 2%), and by at most 0.05 eV but for two reaction energies (0.13 and 0.28 eV), whose searches probably found different products. The other 2 weren't compared. RPBE has no dispersion term, so can put a state that dispersion binds, as it does a large adsorbed molecule, far too high. The methods' agreement is therefore also counted without it. A value “on a cluster” is a hybrid's on the slab, corrected to the named method on a cluster that is cut from it, and so isn't independent of that hybrid's. A relay comes back unchanged, so it can't change this energy. Any differences here only show which forms of the surface and the product each case's search found."], "members": [{"member": "H₂O", "note": "Its own record lists a doubt.", "r²SCAN+rVV10": -0.02, "HSE06-D3(BJ)": 0.14, "rev-vdW-DF2": 0.05, "RPBE": 0.44, "ωB97M-V on a cluster": -0.03}, {"member": "none", "note": "Its own record lists a doubt.", "r²SCAN+rVV10": -0.02, "CCSD(T) on a cluster": 0.03, "HSE06-D3(BJ)": 0.14, "rev-vdW-DF2": 0.05, "RPBE": 0.44, "ωB97M-V on a cluster": -0.03}], "agreement": {"margin": 0.03, "all methods but RPBE and ωB97M-V on a cluster and CCSD(T) on a cluster": {"on_each_member's_sign": {"agree": 0, "disagree": 0, "too_close_to_tell": 2}, "on_each_pair's_order": {"agree": 0, "disagree": 0, "too_close_to_tell": 1}}, "all methods": {"on_each_member's_sign": {"agree": 0, "disagree": 0, "too_close_to_tell": 2}, "on_each_pair's_order": {"agree": 0, "disagree": 0, "too_close_to_tell": 1}}, "HSE06-D3(BJ) against r²SCAN+rVV10": {"on_each_member's_sign": {"agree": 0, "disagree": 0, "too_close_to_tell": 2}, "on_each_pair's_order": {"agree": 0, "disagree": 0, "too_close_to_tell": 1}, "mean_difference": 0.16, "mean_absolute_difference_as_percent_of_the_mean_size": null, "mean_absolute_difference_in_changes_between_members_as_percent_of_their_mean_size": null}, "rev-vdW-DF2 against r²SCAN+rVV10": {"on_each_member's_sign": {"agree": 0, "disagree": 0, "too_close_to_tell": 2}, "on_each_pair's_order": {"agree": 0, "disagree": 0, "too_close_to_tell": 1}, "mean_difference": 0.07, "mean_absolute_difference_as_percent_of_the_mean_size": null, "mean_absolute_difference_in_changes_between_members_as_percent_of_their_mean_size": null}, "RPBE against r²SCAN+rVV10": {"on_each_member's_sign": {"agree": 0, "disagree": 0, "too_close_to_tell": 2}, "on_each_pair's_order": {"agree": 0, "disagree": 0, "too_close_to_tell": 1}, "mean_difference": 0.46, "mean_absolute_difference_as_percent_of_the_mean_size": null, "mean_absolute_difference_in_changes_between_members_as_percent_of_their_mean_size": null}, "ωB97M-V on a cluster against r²SCAN+rVV10": {"on_each_member's_sign": {"agree": 0, "disagree": 0, "too_close_to_tell": 2}, "on_each_pair's_order": {"agree": 0, "disagree": 0, "too_close_to_tell": 1}, "mean_difference": -0.01, "mean_absolute_difference_as_percent_of_the_mean_size": null, "mean_absolute_difference_in_changes_between_members_as_percent_of_their_mean_size": null}}}]}